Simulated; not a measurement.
{"formula": "Sc3Se2S2", "space_group": "C2/m", "property": "relaxed structure and formation energy", "method": {"name": "r²SCAN", "program": "dft", "known_error": "On compounds other than oxides and halides in our tests, it missed measured formation enthalpies by 0.06 eV per atom and volumes by 1.6% on average. Its competing phases and elements may have used any of our builds. Put on one zero, their energies agreed within 0.13 meV per atom in nine of ten, but about one magnetic run in fifty ended in another state."}, "notes": ["A learned potential took the relaxation's first steps, and DFT finished it. No distortion of lower symmetry was looked for, except any that an order of spins or orbitals brings, so the crystal may be unstable against one.", "The hull is built from a list of measured and predicted phases of these elements, in the same method. Most of those were relaxed by a learned potential and then loosely by DFT, which in a few left the potential's cell as it was.", "In our tests the cohesive energies of 22 transition metals missed by 0.4 eV per atom on average, and a compound carries its elements' errors in proportion.", "The states at the Fermi level are averaged over about 0.1 eV.", "A label such as Sc1 counts that element's sites, in the structure's order.", "The formation energy is relative to hcp Sc (ferromagnetic in r²SCAN, unlike the real metal; the moments lower that metal by about 40 meV per Sc atom), trigonal Se and orthorhombic S₈.", "Our list of phases has no other structure of this formula, so none was compared."], "values": {"formation_energy_eV_per_atom": -2.094, "energy_above_hull_meV_per_atom": 3, "cohesive_energy_eV_per_atom": 5.39, "band_gap_eV": 0.0, "states_at_fermi_level_per_eV_per_atom": 0.29, "unenhanced_sommerfeld_coefficient_mJ_per_K2_per_mol_of_atoms": 0.68, "density_g_per_cm3": 3.98, "volume_Å3_per_atom": 21.29, "magnetic_order": "none", "dimensions_of_bonding": 3, "is_polar": false, "nearest_neighbours_Å": {"Sc–S": 2.61, "Sc–Se": 2.67}, "neighbours": {"Sc1": "4 S at 2.62 Å and 2 Se at 2.67 Å [ScS₄Se₂ octahedron]", "Sc2": "3 S (2 at 2.61 and 1 at 2.63 Å) and 3 Se (1 at 2.67 and 2 at 2.68 Å) [ScS₃Se₃ octahedron]", "Se": "4 Sc (2 at 2.67 and 2 at 2.68 Å)", "S": "5 Sc (2 at 2.61, 2 at 2.62 and 1 at 2.63 Å)"}, "shortest_distances_of_other_pairs_Å": {"Sc–Sc": 3.67}, "lowest_mixture_of_other_formulas": [{"formula": "Sc5S6", "space_group": "C2/m", "share_of_atoms": 0.524, "formation_energy_eV_per_atom": -2.213, "structure_is_from": "Alexandria"}, {"formula": "Sc2Se3", "space_group": "Fddd", "share_of_atoms": 0.476, "formation_energy_eV_per_atom": -1.97, "structure_is_from": "the Materials Project"}], "energy_above_that_mixture_meV_per_atom": 3}, "structure": {"cell": {"a": 12.345, "b": 3.723, "c": 6.575, "beta": 99.48}, "sites": [["Sc", "2a", 0, 0, 0], ["Sc", "4i", 0.2448, 0, 0.7498], ["Se", "4i", 0.1234, 0, 0.3737], ["S", "4i", 0.3726, 0, 0.1114]], "relaxed_in": "r²SCAN", "before_relaxation": {"source": "a calculated one from the Alexandria database", "space_group": "C2/m", "cell": {"a": 12.358, "b": 3.727, "c": 6.582, "beta": 99.48}, "sites": [["Sc", "2a", 0, 0, 0], ["Sc", "4i", 0.2462, 0, 0.7509], ["Se", "4i", 0.122, 0, 0.3756], ["S", "4i", 0.3729, 0, 0.1129]]}}, "notes_on_the_results": {"notes": ["Through its 2 Se and 4 S, Sc1 shares edges with 8 Sc, and corners with 6 Sc (Sc–S/Se–Sc 176 to 179°). Through its 3 Se and 3 S, Sc2 shares edges with 9 Sc, and corners with 3 Sc (Sc–S/Se–Sc 176 to 179°).", "The relaxed crystal is itself among the listed phases, one from Alexandria.", "No lower state came from starting with parallel spins."]}, "run_times": {"relaxation_and_ground_state": ["The learned potential PET-MAD, first guess at the structure, which DFT may not use (7 atoms): 14 s on 4 vCPUs (AMD EPYC).", "r²SCAN single point, 4 runs (7 atoms): from 7 s (225 k-points, light settings) to 13 s (225 k-points, spin-polarised, light settings) on 4 vCPUs (AMD EPYC), summing to 40 s.", "r²SCAN single point (7 atoms, 640 k-points): 11 s on 16 vCPUs (AMD EPYC).", "r²SCAN relaxation (7 atoms, 270 k-points, 5 steps): 9 s on 16 vCPUs (AMD EPYC).", "r²SCAN single point with band energies (7 atoms, 324 k-points, bands at 417 k-points): 7 s on 16 vCPUs (AMD EPYC).", "Together these used 11 vCPU-minutes."]}}